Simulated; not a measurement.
{"film": "amorphous In–Ga–Zn oxide (In:Ga:Zn = 2:1:2)", "defect": "an oxygen vacancy", "method": "Plane-wave PAW DFT in VASP 6.6.1, with the potentials In_d, Ga_d_GW, Zn, O and H, at 450 eV, in a periodic amorphous cell of about 72 metal atoms, made self-consistent at the one k-point (¼, ¼, ¼). Each run begins with a rough one in PBEsol, which in a charged cell gives a BRMIX warning, as it starts from neutral atoms. Every run is a single point at a structure that r²SCAN relaxed in our DFT code, in a cell that a learned potential had quenched. A defect's structure is a minimum from a search about one site. It needn't be the lowest there, nor its charge the stable one. The cell has one defect for about 100 O, and a uniform background cancels any charge. Its O are matched to the perfect film's by the least movement, which also names any vacant site, and a distance from the defect is from the nearest of that site and its H. r²SCAN and LAK are meta-GGAs, and HSE06 is a screened hybrid. A shift is a core electron's binding energy, as XPS sees it, less its element's mean in the perfect cell. An initial-state shift has no hole, and is that of the depth of r²SCAN's 1s level, for the metals too. A shift with the hole comes from the cost in total energy of taking an electron from one atom's O 1s, In 3d, Ga 2p or Zn 2p shell and out of the cell, while the valence electrons relax, without spin, and the atoms and the other core electrons are held. That cost less the 1s level's depth is set against its mean over eight O, or two atoms of that metal, drawn at random from the perfect cell, and the difference is added to the initial-state shift. A defect's cell is aligned with the perfect one on the levels of the half of the atoms that lie furthest from the defect. The atoms described are any hydroxyl's O, the nearest metal to any H on metal and, where electrons are trapped, the nearby metal or pair of metals whose spheres gain most s electrons in r²SCAN. Beside an H, those must also match the metals that hold the electrons in our DFT code. If that leaves no O or no metal, the most changed one is added, which is that within 4 Å whose 1s level the defect moves most, up or down. In, Ga and Zn count as bonded to O within 2.65, 2.35 and 2.5 Å, and to H within 2.45, 2.2 and 2.25, and H to O within 1.3.", "film's_making": "The film is modelled by 7 cubic, periodic and stoichiometric cells of 161 atoms, with no surface and no hydrogen of their own. A learned potential cooled each from a melt, at 10 K/ps from 1,900 to 700 K, at no pressure. 1 more of this film's cells was dropped for beginning to crystallise. r²SCAN relaxed the cells to zero pressure, though a cube keeps a shear stress of about 1 GPa, and aged them: it put a vacancy (neutral, and +2) or a proton at each O, or a hydride beside each metal atom, relaxed, undid that and relaxed again, and kept any form that was over 0.04 eV lower with no O–O or metal–metal bond. A wider search can still find lower ones. A sputtered or ALD film isn't made so, and its structure may differ.", "known_errors": "An initial-state shift can have the wrong sign beside a defect: in our first 450 or so defects, r²SCAN's hole added 0.4 to 1.0 eV at a hydroxyl, and took 0.3 to 1.0 eV from a metal with trapped electrons, 0.2 ± 0.1 from a hydride's metal and 0.1 ± 0.2 from an O beside a vacancy. Beside a charged defect that was alone, with no free carriers, the shifts would be roughly 0.2 eV higher for each positive charge and lower for each negative one, which can be 100% of them, and that isn't added. The few drawn atoms leave the zero of the shifts with a hole unsure by about 0.04 eV, or 8% of a shift of 0.5 eV. In five defects' cells, a cutoff of 600 eV or four k-points moved r²SCAN's shifts by at most 0.01 eV, or 2% of their mean size. Between gases, such shifts were within about 5% of those of PySCF with all electrons, though each metal had only two or three gases. No larger cell was tried, and no second code has repeated a film.", "lab_check": "Against hydroxyls' measured O 1s shifts in eight crystalline hydroxides and oxyhydroxides, r²SCAN's were 14% (0.16 eV) off on average, mostly too small, which passes our bar of 25%. LAK's and HSE06's were 12% off. In amorphous InGaZnO₄, ZnGa₂O₄ and ZnAl₂O₄, seven separations of O 1s from a metal's line, less the same in that metal's own oxide, were 92% (0.23 eV) off in r²SCAN, which misses that bar, though the sources themselves scatter by 0.1 to 0.3 eV. The shifts of metal–metal bonds in GaSe and InSe had the right sign and were 33% too small, but are too few for a test. No shift at a vacancy or a hydride was checked.", "series": "XPS shifts: oxygen vacancies in amorphous In–Ga–Zn oxide (In:Ga:Zn = 2:1:2)", "cell": {"name": "cell 4, site 146", "atoms_with_no_defect": "In28 Ga14 Zn28 O91", "side_Å": 12.72, "film's_density_g/cm³": 6.03}, "charge": "+2", "metals_about_the_vacant_site_in_the_perfect_film": "In3", "atoms_within_4_Å_of_the_defect_or_described_below,_by_their_numbers_in_this_cell,_xyz_in_Å": "the vacant site: 0.00 0.00 0.00; In 3: -0.92 1.86 -0.62; O 157: 0.16 2.16 1.20; O 99: 0.96 -1.44 1.99; O 77: -1.69 0.49 -2.04; O 138: 0.74 2.04 -1.90; In 2: 0.41 0.57 2.81; In 23: -1.83 -1.71 -1.69; Zn 65: 2.47 -1.71 0.90; O 100: -2.81 1.55 0.43; O 78: 0.04 -2.62 -2.02; O 115: -3.11 -1.16 -0.12; O 114: -1.47 -0.19 3.10; O 122: 2.37 1.17 2.34; Ga 33: 1.81 1.01 -2.98; O 155: -1.40 -3.35 0.32; Ga 40: 2.01 2.72 1.40; Zn 43: -3.54 0.52 -1.01; O 116: 3.27 0.27 -2.17; In 4: -0.17 -3.47 1.97; O 113: 3.05 -2.49 -0.70; In 0: -3.20 0.58 2.33", "about_this_form": ["The perfect film here is a lower form of the cell, to which the search for this defect led, though the drawn atoms are the first form's."], "atoms": [{"line": "O 1s of atom 157", "is": "the most changed O within 4 Å", "neighbours_(and_how_many_O_each_metal_has)": "Ga at 1.95 Å (4 O), Zn at 2.09 Å (4 O), In at 2.13 Å (5 O), In at 2.28 Å (6 O)", "from_the_defect_Å": 2.47, "in_the_perfect_film": "Ga at 1.90 Å (4 O), Zn at 1.99 Å (4 O), In at 2.23 Å (6 O), In at 2.27 Å (5 O)", "moved_from_there_Å": 0.34, "initial-state_shift_in_r²SCAN_eV": 0.59, "of_which_the_change_from_the_perfect_film_eV": 0.5, "shift_with_the_hole_eV": {"r²SCAN": 0.61, "LAK": 0.63, "HSE06": 0.64}}, {"line": "In 3d of atom 3", "is": "the most changed metal within 4 Å", "neighbours": "O at 2.10, 2.12, 2.13, 2.14 and 2.18 Å; nearest metal Zn at 2.97 Å", "from_the_defect_Å": 2.17, "in_the_perfect_film": "O at 2.10, 2.12, 2.21, 2.21, 2.23 and 2.23 Å; nearest metal Zn at 2.97 Å", "moved_from_there_Å": 0.09, "initial-state_shift_in_r²SCAN_eV": 0.43, "of_which_the_change_from_the_perfect_film_eV": 0.66, "shift_with_the_hole_eV": {"r²SCAN": 0.44, "LAK": 0.44, "HSE06": 0.46}}], "other_atoms_within_4_Å": {"columns": "the atom (and its neighbours), its distance from the defect in Å, its initial-state shift in r²SCAN, and the change in that from the perfect film, in eV", "rows": ["O 99 (In2Zn2) 2.64 0.31 -0.01", "O 77 (In3Zn) 2.69 0.36 0.42", "O 138 (In2Ga) 2.89 0.41 0.22", "In 2 (6 O, was 5 O) 2.89 0.37 0.57", "In 23 (6 O, was 5 O) 3.02 0.45 0.52", "Zn 65 (4 O) 3.13 0.73 0.00", "O 100 (In3Zn) 3.23 0.15 0.39", "O 78 (InZn3) 3.31 -0.35 -0.08", "O 115 (In2Zn, was In3Zn) 3.32 -0.33 -0.22", "O 114 (In2Zn) 3.43 -0.17 0.08", "O 122 (InGaZn) 3.52 0.04 0.07", "Ga 33 (4 O) 3.63 0.23 0.12", "O 155 (In3Zn) 3.64 -0.52 -0.34", "Ga 40 (4 O) 3.66 0.03 0.14", "Zn 43 (4 O) 3.72 -0.16 0.25", "O 116 (InGaZn) 3.94 0.41 -0.04", "In 4 (5 O) 3.99 0.35 0.13", "O 113 (GaZn2) 4.00 -0.02 -0.03", "In 0 (5 O, was 6 O) 4.00 0.15 -0.05"]}, "initial-state_shifts_in_r²SCAN_of_the_cell's_90_O": {"mean_change_from_the_perfect_film_of_the_12_within_4_Å_eV": 0.08, "greatest_eV": {"here": 0.83, "at_the_same_sites_in_the_perfect_film": 0.86}, "number_over_+0.8_eV": {"here": 2, "at_the_same_sites_in_the_perfect_film": 1}}, "rough_addition_to_the_shifts_beside_the_defect_if_it_were_alone,_with_no_background_or_free_carriers,_as_a_point_charge_in_the_film's_calculated_static_permittivity_eV": 0.4, "mean_seconds_for_one_hole_on_16_vCPUs,_with_the_last_two_starting_from_r²SCAN's_orbitals": {"the start in PBEsol": 274, "r²SCAN": 447, "LAK": 613, "HSE06": 3378}, "run_times": ["r²SCAN ground state, with core levels and field gradients, in VASP, 2 runs (160 to 161 atoms): 597 to 701 s each on 16 vCPUs (AMD EPYC).", "single points with a core hole in r²SCAN, then LAK, then HSE06, in VASP, 2 runs (160 atoms): 4,662 to 4,768 s each on 16 vCPUs (Intel Xeon).", "LAK ground state, with core levels and field gradients, in VASP (160 atoms): 728 s on 16 vCPUs (Intel Xeon).", "HSE06 ground state, with core levels and field gradients, in VASP (160 atoms): 3,820 s on 16 vCPUs (Intel Xeon)."]}